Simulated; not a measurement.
{"formula": "Ca12MgAg6", "space_group": "Im-3", "property": "relaxed structure and formation energy", "method": {"name": "r²SCAN", "program": "dft", "known_error": "On alloys and other crystals with few anions or none in our tests, it missed measured formation enthalpies by 0.05 eV per atom and volumes by 1.5% on average. Its competing phases and elements may have used any of our builds. Put on one zero, their energies agreed within 0.13 meV per atom in nine of ten, but about one magnetic run in fifty ended in another state."}, "notes": ["A learned potential took the relaxation's first steps, and DFT finished it. No distortion of lower symmetry was looked for, except any that an order of spins or orbitals brings, so the crystal may be unstable against one.", "The hull is built from a list of measured and predicted phases of these elements, in the same method. Most of those were relaxed by a learned potential and then loosely by DFT, which in a few left the potential's cell as it was.", "In our tests the cohesive energies of 22 transition metals missed by 0.4 eV per atom on average, and a compound carries its elements' errors in proportion.", "The states at the Fermi level are averaged over about 0.1 eV.", "The formation energy is relative to fcc Ca, hcp Mg and fcc Ag.", "Our list of phases has no other structure of this formula, so none was compared."], "values": {"formation_energy_eV_per_atom": -0.183, "energy_above_hull_meV_per_atom": 47, "cohesive_energy_eV_per_atom": 2.49, "band_gap_eV": 0.0, "states_at_fermi_level_per_eV_per_atom": 0.87, "unenhanced_sommerfeld_coefficient_mJ_per_K2_per_mol_of_atoms": 2.05, "density_g_per_cm3": 3.17, "volume_Å3_per_atom": 31.8, "magnetic_order": "none", "dimensions_of_bonding": 3, "is_polar": false, "nearest_neighbours_Å": {"Ag–Ag": 2.73, "Ca–Ag": 2.96, "Ca–Mg": 3.71}, "neighbours": {"Ca": "4 Ag (1 at 2.96, 2 at 3.21 and 1 at 3.83 Å) and 1 Mg at 3.71 Å", "Mg": "12 Ca at 3.71 Å [icosahedron]", "Ag": "1 Ag at 2.73 Å and 8 Ca (2 at 2.96, 4 at 3.21 and 2 at 3.83 Å)"}, "shortest_distances_of_other_pairs_Å": {"Ca–Ca": 3.88}, "lowest_mixture_of_other_formulas": [{"formula": "Ca5Ag3", "space_group": "I4/mcm", "share_of_atoms": 0.727, "formation_energy_eV_per_atom": -0.257, "structure_is_from": "the Materials Project"}, {"formula": "Ca4MgAg", "space_group": "F-43m", "share_of_atoms": 0.258, "formation_energy_eV_per_atom": -0.155, "structure_is_by_analogy": true}, {"formula": "CaMg2", "space_group": "P6_3/mmc", "share_of_atoms": 0.014, "formation_energy_eV_per_atom": -0.131, "structure_is_from": "the Materials Project"}], "energy_above_that_mixture_meV_per_atom": 47}, "structure": {"cell": {"a": 10.651}, "sites": [["Ca", "24g", 0, 0.1821, 0.297], ["Mg", "2a", 0, 0, 0], ["Ag", "12e", 0.1282, 0, 0.5]], "relaxed_in": "r²SCAN", "before_relaxation": {"source": "a calculated one from the Alexandria database", "space_group": "Im-3", "cell": {"a": 10.651}, "sites": [["Ca", "24g", 0, 0.182, 0.2939], ["Mg", "2a", 0, 0, 0], ["Ag", "12e", 0.1301, 0, 0.5]]}}, "notes_on_the_results": {"notes": ["No lower state came from starting with parallel spins."]}, "run_times": {"relaxation_and_ground_state": ["The learned potential PET-MAD, first guess at the structure, which DFT may not use (19 atoms): 12 s on 4 vCPUs (AMD EPYC).", "r²SCAN single point, 4 runs (19 atoms): from 11 s (4×4×4 k-mesh, light settings) to 44 s (4×4×4 k-mesh, spin-polarised, light settings) on 4 vCPUs (Intel Xeon), summing to 2.2 min.", "r²SCAN relaxation, 2 runs (19 atoms): 12 s (6×6×6 k-mesh, 3 steps) and 22 s (4×4×4 k-mesh, 5 steps) on 16 vCPUs (Intel Xeon).", "r²SCAN single point with band energies (19 atoms, 5×5×5 k-mesh, bands at 38 k-points): 24 s on 16 vCPUs (Intel Xeon).", "Together these used 25 vCPU-minutes."]}}